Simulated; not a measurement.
{"material": "amorphous SiO₂/largely crystalline HfO₂ with an oxide layer of Sn", "family": "dipole layers between amorphous silica and largely crystalline hafnia", "design": {"dopant": "Sn", "codopant": null, "share": 50}, "added_cations_1e14_per_cm2": {"Sn": 7.26}, "method": "Learned potentials made this structure. NEP89 quenched the two films, and PET-MAD relaxed them, and then, with every mass set to 25 u, melted the middle of the stack at 5000 K, held it at 3200 K for 4.5 ps, cooled it to 1400 K in 9 ps and then to 100 K, and relaxed it. r²SCAN at 500 eV (PAW, Γ point, dipole correction) then relaxed it for up to 12 steps, towards 0.12 eV/Å. Atoms tagged 0 stayed where the potentials put them, and those tagged 2 moved as one body. The undoped stacks' and crystalline oxides' values were calculated beforehand in the DFT code, with the same PAW files. A threshold shift is the vacuum step of a blank, which is the same stack with a layer of HfO₂, less this stack's.", "check_against_measurements": "This method missed its check: for six elements, differences between mean shifts were 0.32 V off, where 0.25 was allowed and predicting no change gives 0.44. That supports a large change's direction, and not its size. The other quantities are unchecked. No measured shift was compared for Sn.", "limits": "There is no silicon channel, gate metal or fixed charge, and the layer was put at the interface by hand. The potentials have no explicit long-range electrostatics. PET-MAD's energies favour large dipoles more than r²SCAN's do, so it probably exaggerates differences between layers. The slab's free faces can set its gap. The melt's height is fixed by an assumed volume for each oxide, which the added thickness mostly repeats.", "note": "This is one small glass. Its step scatters from glass to glass by 0.6 to 1.2 V, depending on the layer, so only the mean of many is a prediction. A state's shares are as the DFT code divides it among the atoms, and another division would give other shares.", "zero_of_the_shifts": "The blank only adds HfO₂ to HfO₂, which should shift nothing, yet its vacuum step lies 0.26 ± 0.05 V from that of the stack with no layer, for an unknown cause. So the zero of these shifts is unsure by about that much, and those from the blank were mostly more negative than the measured ones. This layer's mean shift is negative from the blank and positive from the stack with no layer, so the calculation doesn't show which way it moves a threshold.", "threshold_shift_of_all_cells_V": {"mean": -0.005, "standard_error": 0.066, "cells": 121, "mean_from_the_stack_with_no_layer": 0.246}, "r2SCAN": {"vacuum_step_hafnia_less_silica_eV": -2.608, "slab_gap_eV": 3.126, "highest_filled_state_shares": {"O": 0.96, "Si": 0.02, "Hf": 0.01, "Sn": 0.01}, "lowest_empty_state_shares": {"O": 0.59, "Si": 0.02, "Hf": 0.06, "Sn": 0.32}, "threshold_shift_V": 1.191, "largest_force_left_eV_per_angstrom": 0.041, "dopants": {"Sn": {"effective_coordination_number": 4.98, "oxygen_bond_angstrom": 2.023, "share_of_its_oxygens_on_Si": 0.33, "share_of_its_oxygens_on_Hf": 0.67}}, "Si_O_Si_bridges": 41, "oxygens_on_one_Si": 15, "O_O_bonds": 0}, "structure_from_the_learned_potentials": {"cell_angstrom": [10.5, 10.5, 30.0], "elements": "O O O O O O Si O O O O O Si Si O O Si O O Si O O Si Si O O O Si O Si Si O O O O O Si O O O Si O O Si Si Si O Si Si Si Si Si O O Si Si O O O O O Si O O Si O O O O O O O Hf O Hf Hf O Hf Hf Hf O Hf O O O O O O O Hf Hf O Hf Hf O O O O Hf O O O Hf O O O O Hf O O O O O Hf O O O Hf Hf Hf O Hf O O O Hf Hf O O O O O O O O O O Hf Hf O O O Hf O O O Sn O O Sn O O Sn O O Sn O O O O Sn O Sn O O Sn O Sn", "tags": "110111010000111101000011111101010110011010100010111110011111100110000001211121212222122121212111212211212112111221112111122221221122122221211122111111111111111111111111", "positions_angstrom": [[8.917, 4.014, 10.788], [4.304, 0.326, 11.098], [5.738, 10.232, 6.592], [10.336, 6.946, 14.136], [2.198, 1.629, 9.814], [4.641, 2.513, 9.718], [6.43, 6.566, 7.82], [10.007, 8.005, 11.778], [1.25, 0.537, 7.705], [0.655, 1.933, 5.585], [3.642, 8.702, 7.03], [6.142, 5.999, 9.342], [2.12, 3.117, 12.771], [4.795, 6.364, 10.274], [10.042, 1.376, 9.389], [6.2, 9.826, 12.869], [0.728, 7.141, 8.221], [9.634, 3.961, 13.294], [9.621, 7.134, 5.675], [8.644, 1.46, 8.56], [10.139, 5.967, 7.979], [3.02, 0.403, 5.912], [4.627, 3.561, 10.934], [8.554, 2.813, 13.704], [8.466, 8.761, 13.672], [8.005, 2.134, 12.311], [3.3, 6.968, 14.325], [9.8, 5.782, 20.02], [0.461, 9.756, 5.48], [9.213, 7.447, 13.076], [0.999, 1.764, 8.742], [4.031, 4.951, 10.391], [2.16, 6.698, 7.569], [1.014, 7.486, 9.738], [6.21, 3.728, 11.343], [4.944, 6.432, 7.106], [1.363, 0.512, 6.089], [7.599, 2.251, 9.548], [9.272, 1.733, 14.662], [7.773, 0.113, 8.334], [3.774, 1.164, 9.82], [8.379, 9.39, 6.163], [0.95, 3.2, 11.623], [7.14, 9.61, 7.22], [4.124, 10.233, 6.97], [3.674, 7.267, 7.741], [2.005, 1.173, 16.363], [10.28, 2.947, 6.57], [0.768, 7.126, 11.266], [6.908, 9.017, 14.098], [3.526, 7.521, 12.803], [7.65, 3.012, 10.97], [0.702, 4.813, 20.064], [0.056, 8.493, 7.626], [9.87, 8.713, 6.173], [4.67, 10.348, 12.617], [2.089, 4.472, 13.646], [2.167, 7.293, 11.988], [3.595, 3.032, 12.063], [4.775, 6.915, 11.832], [0.269, 5.628, 11.432], [9.252, 5.818, 6.622], [8.962, 2.128, 7.108], [8.113, 6.26, 12.81], [10.184, 4.205, 11.781], [9.746, 4.379, 5.979], [3.961, 7.389, 9.336], [6.796, 8.162, 7.884], [7.65, 5.815, 7.028], [4.055, 0.388, 8.463], [0.745, 3.134, 7.885], [3.722, 9.095, 12.907], [5.227, 6.733, 22.99], [8.795, 6.909, 20.86], [1.743, 0.36, 19.131], [5.804, 3.525, 16.113], [5.227, 2.849, 24.464], [6.901, 7.986, 20.257], [3.477, 4.145, 24.094], [0.32, 8.246, 15.529], [1.727, 2.85, 24.466], [6.978, 9.396, 24.091], [10.477, 0.367, 22.705], [6.977, 2.896, 22.509], [2.927, 4.307, 18.912], [5.23, 8.102, 24.461], [5.227, 0.042, 24.516], [1.73, 1.839, 20.836], [3.475, 2.895, 22.509], [4.696, 5.71, 18.96], [3.477, 9.396, 24.091], [0.339, 7.157, 19.685], [6.975, 4.146, 24.093], [10.233, 8.888, 20.477], [7.317, 3.585, 14.45], [5.623, 9.578, 20.339], [3.477, 0.368, 22.702], [5.189, 1.62, 20.892], [8.725, 6.732, 22.991], [10.481, 8.146, 22.505], [1.825, 9.519, 20.701], [8.879, 1.61, 20.894], [10.478, 9.393, 24.092], [7.07, 2.661, 19.398], [3.478, 5.618, 22.704], [7.717, 8.203, 18.408], [5.562, 1.618, 16.344], [1.727, 6.732, 22.989], [3.302, 1.74, 18.681], [2.918, 6.808, 19.62], [6.879, 5.86, 19.318], [8.728, 8.101, 24.462], [8.727, 0.042, 24.52], [6.94, 4.086, 20.56], [7.504, 0.394, 18.243], [0.626, 2.289, 18.552], [10.478, 2.893, 22.511], [7.08, 0.72, 20.066], [1.569, 5.948, 18.37], [3.681, 2.82, 20.359], [8.305, 9.52, 20.639], [5.228, 1.482, 22.991], [3.478, 8.145, 22.507], [1.727, 5.291, 24.516], [5.227, 5.292, 24.518], [10.391, 2.866, 20.34], [1.727, 1.482, 22.993], [8.728, 2.851, 24.466], [5.435, 4.251, 17.853], [4.929, 4.401, 20.612], [8.724, 5.292, 24.52], [6.976, 5.618, 22.704], [9.586, 5.567, 18.362], [6.981, 8.146, 22.506], [1.727, 8.1, 24.46], [6.98, 0.37, 22.703], [1.728, 0.041, 24.519], [3.778, 8.56, 20.267], [10.476, 4.146, 24.095], [3.636, 6.134, 17.026], [5.177, 7.02, 20.917], [5.025, 7.741, 18.498], [8.729, 1.483, 22.994], [10.475, 5.618, 22.706], [1.178, 9.568, 14.364], [6.173, 7.595, 14.405], [8.017, 6.436, 17.539], [4.045, 9.469, 15.704], [7.188, 5.377, 16.164], [0.518, 0.836, 14.852], [8.98, 7.778, 16.354], [4.417, 1.045, 13.663], [8.226, 9.658, 16.954], [1.46, 4.703, 16.656], [5.073, 4.813, 14.611], [3.088, 5.171, 15.17], [6.959, 9.854, 15.476], [10.469, 10.056, 18.929], [8.952, 4.432, 20.647], [3.111, 9.497, 18.526], [2.23, 2.983, 17.416], [3.638, 3.282, 15.944], [3.933, 0.912, 15.536], [1.796, 1.833, 13.701], [10.028, 10.104, 16.218], [6.802, 5.731, 14.18], [1.57, 7.612, 16.997], [3.631, 8.178, 17.031]]}, "structure_after_r2SCAN": {"cell_angstrom": [10.5, 10.5, 30.0], "elements": "O O O O O O Si O O O O O Si Si O O Si O O Si O O Si Si O O O Si O Si Si O O O O O Si O O O Si O O Si Si Si O Si Si Si Si Si O O Si Si O O O O O Si O O Si O O O O O O O Hf O Hf Hf O Hf Hf Hf O Hf O O O O O O O Hf Hf O Hf Hf O O O O Hf O O O Hf O O O O Hf O O O O O Hf O O O Hf Hf Hf O Hf O O O Hf Hf O O O O O O O O O O Hf Hf O O O Hf O O O Sn O O Sn O O Sn O O Sn O O O O Sn O Sn O O Sn O Sn", "tags": "110111010000111101000011111101010110011010100010111110011111100110000001211121212222122121212111212211212112111221112111122221221122122221211122111111111111111111111111", "positions_angstrom": [[9.039, 4.024, 10.811], [4.458, 0.51, 11.018], [5.738, 10.232, 6.592], [10.41, 7.151, 14.118], [2.212, 1.683, 9.805], [4.6, 2.669, 9.628], [6.43, 6.566, 7.82], [10.047, 7.991, 11.688], [1.25, 0.537, 7.705], [0.655, 1.933, 5.585], [3.642, 8.702, 7.03], [6.142, 5.999, 9.342], [2.285, 3.276, 12.866], [4.84, 6.442, 10.293], [10.048, 1.37, 9.389], [6.298, 9.872, 12.722], [0.728, 7.141, 8.221], [9.631, 4.2, 13.329], [9.621, 7.134, 5.675], [8.644, 1.46, 8.56], [10.139, 5.967, 7.979], [3.02, 0.403, 5.912], [4.697, 3.628, 10.916], [8.586, 3.028, 13.756], [8.582, 8.962, 13.59], [8.089, 2.258, 12.395], [3.394, 7.274, 14.274], [9.911, 6.32, 19.997], [0.461, 9.756, 5.48], [9.278, 7.599, 13.042], [0.999, 1.764, 8.742], [4.077, 5.053, 10.527], [2.16, 6.698, 7.569], [1.069, 7.498, 9.715], [6.279, 3.748, 11.315], [4.944, 6.432, 7.106], [1.363, 0.512, 6.089], [7.649, 2.265, 9.591], [9.384, 2.048, 14.767], [7.773, 0.113, 8.334], [3.802, 1.272, 9.756], [8.379, 9.39, 6.163], [0.978, 3.14, 11.892], [7.14, 9.61, 7.22], [4.124, 10.233, 6.97], [3.674, 7.267, 7.741], [2.003, 1.512, 16.526], [10.28, 2.947, 6.57], [0.847, 7.144, 11.238], [7.028, 9.239, 14.028], [3.589, 7.754, 12.724], [7.738, 3.053, 10.993], [0.801, 5.335, 20.055], [0.056, 8.493, 7.626], [9.87, 8.713, 6.173], [4.81, 10.515, 12.523], [2.246, 4.686, 13.631], [2.217, 7.441, 11.975], [3.681, 3.097, 12.068], [4.853, 7.11, 11.81], [0.482, 5.6, 11.412], [9.252, 5.818, 6.622], [8.962, 2.128, 7.108], [8.144, 6.443, 12.812], [10.277, 4.252, 11.839], [9.746, 4.379, 5.979], [3.961, 7.389, 9.336], [6.796, 8.162, 7.884], [7.65, 5.815, 7.028], [4.055, 0.388, 8.463], [0.745, 3.134, 7.885], [3.754, 9.336, 12.784], [5.335, 7.315, 22.92], [8.888, 7.46, 20.793], [1.851, 0.864, 18.996], [5.87, 3.78, 16.143], [5.334, 3.431, 24.393], [7.0, 8.525, 20.172], [3.584, 4.727, 24.023], [0.333, 8.532, 15.455], [1.835, 3.432, 24.396], [7.086, 9.978, 24.021], [10.585, 0.948, 22.635], [7.085, 3.478, 22.439], [2.996, 4.806, 18.867], [5.337, 8.684, 24.391], [5.334, 0.624, 24.445], [1.823, 2.394, 20.784], [3.583, 3.477, 22.438], [4.794, 6.2, 18.862], [3.585, 9.978, 24.021], [0.474, 7.682, 19.696], [7.082, 4.728, 24.023], [10.342, 9.436, 20.403], [7.33, 3.779, 14.476], [5.726, 10.123, 20.2], [3.585, 0.95, 22.631], [5.353, 2.225, 20.817], [8.833, 7.314, 22.921], [10.588, 8.728, 22.435], [1.952, 10.051, 20.601], [8.955, 2.173, 20.829], [10.585, 9.975, 24.022], [7.234, 3.184, 19.217], [3.586, 6.2, 22.634], [7.851, 8.64, 18.338], [5.459, 1.901, 16.317], [1.834, 7.314, 22.919], [3.409, 2.248, 18.672], [3.031, 7.322, 19.535], [6.967, 6.328, 19.233], [8.835, 8.683, 24.392], [8.834, 0.624, 24.45], [7.036, 4.534, 20.467], [7.579, 0.848, 18.1], [0.704, 2.829, 18.504], [10.586, 3.475, 22.441], [7.192, 1.238, 19.919], [1.659, 6.433, 18.321], [3.778, 3.368, 20.3], [8.393, 10.066, 20.541], [5.336, 2.064, 22.92], [3.586, 8.727, 22.436], [1.834, 5.873, 24.446], [5.334, 5.874, 24.448], [10.489, 3.405, 20.282], [1.835, 2.064, 22.923], [8.836, 3.433, 24.396], [5.444, 4.669, 17.798], [5.042, 4.944, 20.537], [8.831, 5.873, 24.449], [7.083, 6.2, 22.633], [9.734, 6.119, 18.332], [7.088, 8.728, 22.435], [1.834, 8.682, 24.39], [7.087, 0.952, 22.633], [1.836, 0.623, 24.448], [3.876, 9.08, 20.164], [10.584, 4.728, 24.025], [3.706, 6.593, 16.973], [5.286, 7.581, 20.844], [5.139, 8.231, 18.373], [8.837, 2.065, 22.924], [10.582, 6.2, 22.635], [1.123, 9.895, 14.293], [6.337, 7.846, 14.532], [8.093, 6.826, 17.49], [3.923, 9.873, 15.535], [7.412, 5.585, 16.181], [0.595, 1.133, 14.991], [8.969, 8.113, 16.224], [4.715, 1.227, 13.567], [8.235, 10.034, 16.847], [1.564, 5.154, 16.598], [5.167, 5.118, 14.67], [3.178, 5.523, 15.147], [7.063, 10.238, 15.302], [10.545, 10.631, 18.896], [9.032, 4.982, 20.597], [3.197, 9.963, 18.411], [2.311, 3.442, 17.388], [3.679, 3.63, 15.912], [3.863, 1.325, 15.316], [2.151, 2.053, 13.996], [10.09, 10.38, 16.259], [6.91, 5.97, 14.246], [1.615, 8.046, 16.95], [3.697, 8.63, 16.938]]}, "run_times": ["melt and quench of 2 cells with the learned potential PET-MAD, 64 runs (168 atoms): 2,210 to 6,397 s each on 4 vCPUs (AMD EPYC, Intel Xeon).", "r²SCAN relaxation, 126 runs (168 atoms): 108 to 1,826 s each on 16 vCPUs (AMD EPYC, Intel Xeon).", "HSE06 single point, 4 runs (168 atoms): 455 to 894 s each on 16 vCPUs (AMD EPYC, Intel Xeon)."]}